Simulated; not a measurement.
{"formula": "Ti", "space_group": "P6_3/mmc", "property": "sound speeds, the Debye temperature, and rough estimates of the thermal conductivity", "method": {"name": "Christoffel's equation for sound, starting from the crystal as relaxed in PBE+D3", "program": "dft", "run_in": "PBE+D3", "by_quantity": ["Debye temperature, longitudinal speed of sound, transverse speed of sound: PBE+D3, from the elastic constants"], "in_general": "The elastic constants, from strained cells in the ground state's own method, give the speeds and the Debye temperature. Cahill's model gives the conductivity of a glass, and Slack's formula a rough one for the crystal, with no scattering calculated and the anharmonicity guessed from Poisson's ratio. In our test on 51 measured crystals, with r²SCAN's elastic constants, Slack's was typically off by a factor of 2.6, either way. The ground state's own program gives the stresses. Our own scripts fit the elastic constants to them, and apply the published formulas."}, "values": {"longitudinal_sound_speed_of_a_polycrystal_in_km/s": 6.23, "shear_sound_speed_of_a_polycrystal_in_km/s": 3.21, "Debye_mean_of_the_sound_speeds_in_km/s": 3.59, "highest_sound_speed_in_any_direction_in_km/s": 6.51, "lowest_sound_speed_in_any_direction_in_km/s": 3.04, "acoustic_impedance_of_a_polycrystal_in_MRayl": 30.0, "Debye_temperature_from_the_elastic_constants_in_K": 420, "least_lattice_thermal_conductivity_at_300_K_by_Cahill's_model_in_W/(m_K)": 0.94, "lattice_thermal_conductivity_at_300_K_by_Slack's_formula_in_W/(m_K)": null}, "structure": {"cell": {"a": 2.887, "c": 4.572}, "sites": [["Ti", "2c", "1/3", "2/3", 0.25]], "relaxed_in": "PBE+D3", "starting_structure": "a measured one from the Crystallography Open Database"}, "notes_on_the_results": {"notes": ["Sound, from the elastic constants by the DFT code's PBE+D3: in a polycrystal 6.23 km/s lengthwise and 3.21 in shear, from a bulk modulus of 121 GPa, a shear modulus of 49.5 GPa and a density of 4.82 g/cm³. Its acoustic impedance is 30.0 MRayl.", "The three waves' speeds in km/s are 6.27, 3.24 and 3.04 along a; 6.51, 3.04 and 3.04 along c. Over all directions they range from 3.04 to 6.51.", "Debye temperature: 420 K, from a mean speed of 3.59 km/s, which is over the single crystal's directions and weights the slowest waves most.", "Cahill's model gives 0.94 W/(m K) at 300 K for the conductivity that its lattice would have as a glass, which is roughly the least that it could have.", "In PBE+D3 it is a metal, whose electrons carry and scatter heat, so Slack's estimate is left out."]}, "run_times": {"this_calculation": ["PBE+D3 relaxation in a fixed cell for the elastic constants, 2 runs (2 atoms, 14,112 k-points, 1 step): 3 s each on 4 vCPUs (AMD EPYC).", "PBE+D3 relaxation in a fixed cell for the elastic constants, 2 runs (2 atoms, 14,112 k-points): 11 s (2 steps) and 21 s (3 steps) on 16 vCPUs (AMD EPYC).", "Together these used 8.9 vCPU-minutes."]}}